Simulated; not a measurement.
{"formula": "C14H12Cl2N2O2Os", "space_group": "C2/c", "property": "electric field gradients and quadrupole couplings", "method": {"name": "r²SCAN+rVV10", "program": "dft", "known_error": "These runs use's own PAW data, which differ from the ground state's."}, "notes": ["The gradients are for atoms at rest. Vzz is the tensor's principal value of largest size. A coupling is the size of eQVzz/h, for the isotope's tabulated quadrupole moment Q (Stone, IAEA, INDC(NDS)-0833, 2021). A site's number counts its element's sites in the structure's order.", "Spin–orbit coupling is left out, which can move the gradients at and beside Os. In our tests it moved some heavy elements' by next to nothing, and Bi's in Bi₂Se₃ by over half.", "We haven't compared a gradient at Os with measurement, so the known error doesn't cover it.", "Our tests had no ²H, and no ¹⁴N in a molecule. Where water or a CH₃, NH₃ or NH₄ group turns, a measured coupling is an average, and can be far smaller.", "The remaining notes are on the crystal's structure and ground state.", "In a crystal of molecules, the gap in r²SCAN+rVV10 was typically 35 to 45% narrower than by G₀W₀ in our tests.", "With spin–orbit coupling a gap in r²SCAN+rVV10 is usually too narrow, so it needn't be nearer the real one than the gap without."], "caution": "Some of these results are doubtful; see the notes after them.", "structure": {"cell": {"a": 6.334, "b": 17.834, "c": 13.154, "beta": 100.94}, "sites": [["N", "8f", 0.2044, 0.0155, 0.2967], ["H", "8f", 0.0177, 0.4267, 0.6403], ["H", "8f", 0.0307, 0.2674, 0.102], ["H", "8f", 0.0463, 0.314, 0.987], ["H", "8f", 0.1225, 0.1696, 0.8161], ["H", "8f", 0.1812, 0.4625, 0.435], ["H", "8f", 0.1898, 0.3235, 0.4606], ["Os", "4e", 0, 0.1095, 0.25], ["C", "8f", 0.0177, 0.4559, 0.3928], ["C", "8f", 0.0151, 0.319, 0.4409], ["C", "8f", 0.0846, 0.3864, 0.1157], ["C", "8f", 0.0933, 0.4813, 0.65], ["C", "8f", 0.1084, 0.0525, 0.7812], ["C", "8f", 0.206, 0.1834, 0.2889], ["C", "8f", 0.2085, 0.1169, 0.8251], ["O", "8f", 0.1638, 0.2713, 0.6875], ["Cl", "8f", 0.081, 0.0994, 0.0785]], "relaxed_in": "r²SCAN+rVV10", "starting_structure": "a measured one from the Crystallography Open Database"}, "values": {"sites": {"N": {"Vzz_1e21_V_per_m2": -4.37, "asymmetry": 0.2, "isotope": "14N", "quadrupole_coupling_size_MHz": 2.16, "highest_NQR_line_MHz": 1.73}, "H1": {"Vzz_1e21_V_per_m2": 2.67, "asymmetry": 0.07, "isotope": "2H", "quadrupole_coupling_size_MHz": 0.185, "highest_NQR_line_MHz": 0.142}, "H2": {"Vzz_1e21_V_per_m2": 2.69, "asymmetry": 0.04, "isotope": "2H", "quadrupole_coupling_size_MHz": 0.186, "highest_NQR_line_MHz": 0.141}, "H3": {"Vzz_1e21_V_per_m2": 2.63, "asymmetry": 0.02, "isotope": "2H", "quadrupole_coupling_size_MHz": 0.182, "highest_NQR_line_MHz": 0.137}, "H4": {"Vzz_1e21_V_per_m2": 2.73, "asymmetry": 0.09, "isotope": "2H", "quadrupole_coupling_size_MHz": 0.189, "highest_NQR_line_MHz": 0.145}, "H5": {"Vzz_1e21_V_per_m2": 2.64, "asymmetry": 0.05, "isotope": "2H", "quadrupole_coupling_size_MHz": 0.183, "highest_NQR_line_MHz": 0.139}, "H6": {"Vzz_1e21_V_per_m2": 2.64, "asymmetry": 0.04, "isotope": "2H", "quadrupole_coupling_size_MHz": 0.182, "highest_NQR_line_MHz": 0.139}, "Os": {"Vzz_1e21_V_per_m2": 36.6, "asymmetry": 0.0, "Vzz_axis": "at 88° to its shortest bond (to C)", "isotope": "189Os", "quadrupole_coupling_size_MHz": 760, "highest_NQR_line_MHz": 380}, "C1": {"Vzz_1e21_V_per_m2": 3.23, "asymmetry": 0.08}, "C2": {"Vzz_1e21_V_per_m2": 0.95, "asymmetry": 0.34}, "C3": {"Vzz_1e21_V_per_m2": 4.38, "asymmetry": 0.11}, "C4": {"Vzz_1e21_V_per_m2": 3.16, "asymmetry": 0.91}, "C5": {"Vzz_1e21_V_per_m2": -2.47, "asymmetry": 0.93}, "C6": {"Vzz_1e21_V_per_m2": -6.38, "asymmetry": 0.18}, "C7": {"Vzz_1e21_V_per_m2": 3.02, "asymmetry": 0.13}, "O": {"Vzz_1e21_V_per_m2": 1.24, "asymmetry": 1.0, "isotope": "17O", "quadrupole_coupling_size_MHz": 0.765, "highest_NQR_line_MHz": 0.203}, "Cl": {"Vzz_1e21_V_per_m2": 21.9, "asymmetry": 0.05, "isotope": "35Cl", "quadrupole_coupling_size_MHz": 43.2, "highest_NQR_line_MHz": 21.6}}}, "ground_state": {"method": "r²SCAN+rVV10", "program": "dft", "energy_above_hull_meV_per_atom": 202, "magnetic_order": "none"}, "notes_on_the_results": {"notes": ["By Löwdin's projections in the DFT code, Os's d orbitals hold 6.62 electrons, and dxy + dx²−y² − (dxz + dyz)/2 − dz² is −0.12, with z along the axis of Vzz. These counts move charge from anions to cations, so they compare only between sites with like neighbours, and to about 0.03 electron. A positive imbalance makes Vzz more positive, but uneven p orbitals, which aren't counted, often outweigh it.", "Where the asymmetry is near 1, Vzz's sign and axis say little."]}, "run_times": {"this_property": ["r²SCAN+rVV10 single point with electric field gradients (66 atoms, 75 k-points): 2.1 min on 4 vCPUs (Intel Xeon).", "r²SCAN+rVV10 single point (66 atoms, 75 k-points): 40 s on 16 vCPUs (AMD EPYC).", "Together these used 19 vCPU-minutes."]}}